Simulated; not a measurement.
{"formula": "Ba2Ag8Se7", "space_group": "Pmn2_1", "property": "relaxed structure and formation energy", "method": {"name": "r²SCAN", "program": "dft", "known_error": "On compounds other than oxides and halides in our tests, it missed measured formation enthalpies by 0.06 eV per atom and volumes by 1.6% on average. Its competing phases and elements may have used any of our builds. Put on one zero, their energies agreed within 0.13 meV per atom in nine of ten, but about one magnetic run in fifty ended in another state."}, "notes": ["A learned potential took the relaxation's first steps, and DFT finished it. No distortion of lower symmetry was looked for, except any that an order of spins or orbitals brings, so the crystal may be unstable against one.", "The hull is built from a list of measured and predicted phases of these elements, in the same method. Most of those were relaxed by a learned potential and then loosely by DFT, which in a few left the potential's cell as it was.", "In our tests the cohesive energies of 22 transition metals missed by 0.4 eV per atom on average, and a compound carries its elements' errors in proportion.", "A label such as Ag1 counts that element's sites, in the structure's order.", "The formation energy is relative to fcc Ag, bcc Ba and trigonal Se.", "Our list of phases has no other structure of this formula, so none was compared.", "r²SCAN puts Cu's and Ag's filled d levels too high, so such a compound's gap is typically 0.6 to 1.1 eV too narrow, and can close."], "values": {"formation_energy_eV_per_atom": -0.68, "energy_above_hull_meV_per_atom": 0, "cohesive_energy_eV_per_atom": 3.31, "band_gap_eV": 0.84, "gap_is_direct": false, "least_direct_gap_eV": 1.14, "density_g_per_cm3": 6.68, "volume_Å3_per_atom": 24.71, "magnetic_order": "none", "dimensions_of_bonding": 3, "is_polar": true, "nearest_neighbours_Å": {"Se–Se": 2.46, "Ag–Se": 2.56, "Ba–Se": 3.28}, "neighbours": {"Ag1": "5 Se (2 at 2.57 and 3 at 3.22 to 3.47 Å, the nearest two 178° apart) and 4 Ag (2 at 3.00 and 2 at 3.07 Å)", "Ag2": "4 Se (3 at 2.58 to 2.72 and 1 at 3.50 Å) and 2 Ag at 2.89 Å [2 more Se at 3.67 Å]", "Ag3": "3 Se (1 at 2.63, 1 at 2.69 and 1 at 2.72 Å) and 5 Ag at 3.00 to 3.15 Å", "Ag4": "4 Se (3 at 2.64 to 2.72 and 1 at 3.40 Å) and 4 Ag at 2.89 to 3.09 Å [1 more Se at 3.97 Å]", "Ag5": "4 Se (2 at 2.56 to 2.57 and 2 at 3.11 to 3.24 Å, the nearest two 162° apart) and 4 Ag at 3.03 to 3.15 Å [1 more Se at 3.86 Å]", "Ba": "8 Se at 3.28 to 3.51 Å", "Se1": "1 Se at 2.46 Å, 2 Ag at 3.22 and 3.34 Å and 4 Ba (2 at 3.31 and 2 at 3.36 Å)", "Se2": "1 Se at 2.46 Å, 4 Ag (1 at 2.72, 2 at 3.40 and 1 at 3.50 Å) and 4 Ba (2 at 3.42 and 2 at 3.51 Å)", "Se3": "7 Ag (6 at 2.58 to 2.71 and 1 at 3.47 Å)", "Se4": "6 Ag (4 at 2.57 to 2.72 and 2 at 3.11 to 3.24 Å) and 1 Ba at 3.40 Å", "Se5": "3 Ag (1 at 2.56, 1 at 2.64 and 1 at 2.72 Å) and 3 Ba (1 at 3.28, 1 at 3.29 and 1 at 3.31 Å)"}, "shortest_distances_of_other_pairs_Å": {"Ag–Ba": 3.72}, "lowest_mixture_of_other_formulas": [{"formula": "BaAg8Se5", "space_group": "P2_1/m", "share_of_atoms": 0.686, "formation_energy_eV_per_atom": -0.467, "structure_is_by_analogy": true}, {"formula": "BaAg2Se2", "space_group": "Pnma", "share_of_atoms": 0.196, "formation_energy_eV_per_atom": -1.051, "structure_is_by_analogy": true}, {"formula": "BaSe3", "space_group": "P-42_1m", "share_of_atoms": 0.118, "formation_energy_eV_per_atom": -1.241, "structure_is_from": "the Materials Project"}], "energy_above_that_mixture_meV_per_atom": -7}, "structure": {"cell": {"a": 16.35, "b": 11.359, "c": 4.524}, "sites": [["Ag", "2a", 0, 0.0765, 0], ["Ag", "2a", 0, 0.6879, 0.1223], ["Ag", "4b", 0.1045, 0.9805, 0.4897], ["Ag", "4b", 0.1462, 0.7149, 0.4759], ["Ag", "4b", 0.2118, 0.8689, 0.9825], ["Ba", "4b", 0.1357, 0.3787, 0.9885], ["Se", "2a", 0, 0.286, 0.4804], ["Se", "2a", 0, 0.5028, 0.5044], ["Se", "2a", 0, 0.8074, 0.6361], ["Se", "4b", 0.1569, 0.0811, 0.0024], ["Se", "4b", 0.2193, 0.644, 0.9869]], "relaxed_in": "r²SCAN", "before_relaxation": {"source": "a guess, made by putting other elements into another crystal's structure, and relaxing or resizing it with learned potentials", "space_group": "Pmn2_1", "cell": {"a": 16.473, "b": 11.363, "c": 4.52}, "sites": [["Ag", "2a", 0, 0.0698, 0], ["Ag", "2a", 0, 0.6805, 0.091], ["Ag", "4b", 0.1065, 0.9813, 0.4935], ["Ag", "4b", 0.1449, 0.7086, 0.4887], ["Ag", "4b", 0.2092, 0.8679, 0.9954], ["Ba", "4b", 0.137, 0.3764, 0.9986], ["Se", "2a", 0, 0.2888, 0.4921], ["Se", "2a", 0, 0.5031, 0.5193], ["Se", "2a", 0, 0.8062, 0.6074], ["Se", "4b", 0.1566, 0.082, 0.0027], ["Se", "4b", 0.2192, 0.6423, 0.9986]]}}, "notes_on_the_results": {"notes": ["Through its 3 to 5 Se, each Ag shares faces with 0 to 2 Ba, edges with 2 to 6 Ag and 0 to 3 Ba, and corners with 6 to 14 Ag (Ag–Se–Ag 70 to 155°) and 2 to 4 Ba. Through its 8 Se, Ba shares faces with 1 Ag and 3 Ba, edges with 6 Ag and 4 Ba, and corners with 12 Ag.", "The relaxed crystal is itself among the listed phases, one built by analogy with a form of Ba₂Ag₈S₇.", "No moments survive from a start with parallel spins.", "The band gap is indirect, from the zone-boundary point k = (0.5, 0, 0) to a point near k = (0, 0.5, 0.4). The least direct gap lies at Γ. Here k is in the reciprocal axes of the conventional cell."]}, "run_times": {"relaxation_and_ground_state": ["The learned potential PET-MAD, first guess at the structure, which DFT may not use (34 atoms): 18 s on 4 vCPUs (AMD EPYC).", "r²SCAN single point (34 atoms, 12 k-points, spin-polarised): 2.5 min on 4 vCPUs (Intel Xeon).", "r²SCAN single point, 2 runs (34 atoms): 75 s (64 k-points) and 78 s (48 k-points) on 16 vCPUs (Intel Xeon).", "r²SCAN relaxation (34 atoms, 24 k-points, 6 steps): 33 s on 16 vCPUs (Intel Xeon).", "r²SCAN single point with band energies, 3 runs (34 atoms, 36 k-points): from 51 s (bands at 6 k-points) to 2.3 min (bands at 53 k-points) on 16 vCPUs (Intel Xeon), summing to 5.2 min.", "Together these used 2.4 vCPU-hours."]}}